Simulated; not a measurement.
{"formula": "Zr3TiN", "space_group": "C2/m", "property": "surface energy and work function", "of": {"face": "(1 1 -1)", "termination": "Zr, with Zr2Ti at 0.16 Å beneath it as cut"}, "method": {"name": "r²SCAN on a slab", "program": "dft", "known_error": "In our r²SCAN tests on four faces of Fe and Ni, work functions were 0.25 to 1.0 eV too low, and Fe's mean surface energy matched measurement; other magnets' are untested."}, "notes": ["The slab was started in the crystal's magnetic order, and no other was tried at the face.", "The surface stress is rough: in our test on one face of a metal, it went from 0.8 to 1.9 N/m with the mesh and the thickness.", "The cut breaks 19.1 Zr–Zr (3.04 to 3.70 Å), 10.9 Zr–Ti (3.21 to 3.24 Å) and 2.7 Ti–Ti (3.50 Å) bonds per nm², for the two new faces together.", "The slab is bare and stoichiometric. A learned potential (PET-OMat) chose its cut and starting positions, from which r²SCAN relaxed it. A reconstruction may have been missed, and no other thickness was tried.", "The remaining notes are on the crystal's structure and ground state.", "r²SCAN can give a metal moments that are too large, or that the real one lacks, and can choose the wrong order."], "caution": "The crystal's structure or ground state is in some doubt; see the notes after the results.", "values": {"surface_energy_J_per_m2": 1.61, "work_function_eV": 4.06, "tensile_surface_stress_averaged_over_directions_N_per_m": 1.5, "outer_atoms_move_out_from_slab_middle_A": {"Zr": -0.02}}, "structure": {"cell": {"a": 7.331, "b": 10.107, "c": 6.07, "beta": 124.83}, "sites": [["Zr", "4i", 0.0729, 0, 0.3114], ["Zr", "8j", 0.2488, 0.2243, 0.7525], ["Ti", "4i", 0.4357, 0, 0.1745], ["N", "4i", 0.2581, 0, 0.7589]], "relaxed_in": "r²SCAN", "starting_structure": "a calculated one from the Alexandria database", "slab": {"atoms": 60, "thickness_A": 15.1, "surface_cell": {"a": 6.31, "b": 11.79, "gamma": 98.8}}}, "ground_state": {"method": "r²SCAN", "program": "dft", "energy_above_hull_meV_per_atom": 76, "magnetic_order": "antiferromagnetic", "kind_of_order_is_decided_in_this_method": false}, "notes_on_the_results": {"notes": ["The remaining notes are on the crystal's structure and ground state.", "The magnetic order is undecided, since the lowest states are too close to rank with confidence."]}, "run_times": {"this_property": ["The learned potential PET-OMat, first guess at the structure, which DFT may not use (20 atoms): 10 s on 4 vCPUs (AMD EPYC).", "The learned potential PET-OMat, screening and relaxations of candidate slabs, 3 runs (at most 96 atoms): from 72 s (1 face) to 5.1 min (12 faces) on 16 vCPUs (AMD EPYC), summing to 8.4 min.", "r²SCAN relaxation in a fixed cell, 4 runs (spin-polarised, cell with vacuum): from 7.3 min (40 atoms, 36 k-points, 5 steps) to 27 min (60 atoms, 24 k-points, 9 steps) on 16 vCPUs (AMD EPYC), summing to 54 min.", "r²SCAN single point, 7 runs (spin-polarised): from 91 s (20 atoms, 567 k-points) to 18 min (60 atoms, 45 k-points, cell with vacuum) on 16 vCPUs (AMD EPYC), summing to 53 min.", "Together these used 31 vCPU-hours.", "These runs were for 4 cuts of its faces together."]}}